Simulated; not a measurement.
{"material": "amorphous SiO₂/largely crystalline HfO₂ with an oxide layer of 50% Ga and 50% Li", "family": "dipole layers between amorphous silica and largely crystalline hafnia", "design": {"dopant": "Li", "codopant": "Ga", "share": 50}, "added_cations_1e14_per_cm2": {"Ga": 3.63, "Li": 3.63}, "method": "Learned potentials made this structure. NEP89 quenched the two films, and PET-MAD relaxed them, and then, with every mass set to 25 u, melted the middle of the stack at 5000 K, held it at 3200 K for 4.5 ps, cooled it to 1400 K in 9 ps and then to 100 K, and relaxed it. r²SCAN at 500 eV (PAW, Γ point, dipole correction) then relaxed it for up to 12 steps, towards 0.12 eV/Å. Atoms tagged 0 stayed where the potentials put them, and those tagged 2 moved as one body. The undoped stacks' and crystalline oxides' values were calculated beforehand in the DFT code, with the same PAW files. A threshold shift is the vacuum step of a blank, which is the same stack with a layer of HfO₂, less this stack's.", "check_against_measurements": "This method missed its check: for six elements, differences between mean shifts were 0.32 V off, where 0.25 was allowed and predicting no change gives 0.44. That supports a large change's direction, and not its size. The other quantities are unchecked. No measured shift was compared for Ga. No measured shift was compared for Li.", "limits": "There is no silicon channel, gate metal or fixed charge, and the layer was put at the interface by hand. The potentials have no explicit long-range electrostatics. PET-MAD's energies favour large dipoles more than r²SCAN's do, so it probably exaggerates differences between layers. The slab's free faces can set its gap. The melt's height is fixed by an assumed volume for each oxide, which the added thickness mostly repeats.", "note": "This is one small glass. Its step scatters from glass to glass by 0.6 to 1.2 V, depending on the layer, so only the mean of many is a prediction. A state's shares are as the DFT code divides it among the atoms, and another division would give other shares.", "zero_of_the_shifts": "The blank only adds HfO₂ to HfO₂, which should shift nothing, yet its vacuum step lies 0.26 ± 0.05 V from that of the stack with no layer, for an unknown cause. So the zero of these shifts is unsure by about that much, and those from the blank were mostly more negative than the measured ones.", "threshold_shift_of_all_cells_V": {"mean": -0.603, "standard_error": 0.082, "cells": 127, "mean_from_the_stack_with_no_layer": -0.336}, "r2SCAN": {"vacuum_step_hafnia_less_silica_eV": -0.793, "slab_gap_eV": 4.045, "highest_filled_state_shares": {"O": 0.95, "Si": 0.0, "Hf": 0.05, "Ga": 0.0, "Li": 0.0}, "lowest_empty_state_shares": {"O": 0.57, "Si": 0.13, "Hf": 0.05, "Ga": 0.23, "Li": 0.02}, "threshold_shift_V": -0.503, "largest_force_left_eV_per_angstrom": 0.111, "dopants": {"Ga": {"effective_coordination_number": 3.74, "oxygen_bond_angstrom": 1.854, "share_of_its_oxygens_on_Si": 0.71, "share_of_its_oxygens_on_Hf": 0.29}, "Li": {"effective_coordination_number": 3.0, "oxygen_bond_angstrom": 1.901, "share_of_its_oxygens_on_Si": 0.58, "share_of_its_oxygens_on_Hf": 0.5}}, "Si_O_Si_bridges": 40, "oxygens_on_one_Si": 15, "O_O_bonds": 0}, "structure_from_the_learned_potentials": {"cell_angstrom": [10.5, 10.5, 28.0], "elements": "O O Si O O O O Si O O O Si O O O Si O Si Si O O O O O O O Si O Si Si O O O Si O O Si O Si O Si O O O O Si O O Si O Si O O O O Si O O Si O O Si Si O O Si Si O Si Si O O O O Hf O O O O O O O O O Hf Hf O Hf Hf O O Hf O Hf O O O Hf O Hf Hf O O O O O O Hf Hf O O O Hf Hf O O Hf O Hf O O Hf O O O Hf O O O O Hf Hf O Hf O O O Hf O O O O Hf Hf Ga O O O Ga Li Li O Ga O Ga O O O Li Li", "tags": "1000100110000110010010110010011010101111100110011111001110000100111100112212111222122212111221121121212122212211121212112222122111122211211121211111111111111111", "positions_angstrom": [[6.456, 9.696, 9.728], [10.329, 9.98, 5.555], [3.38, 1.358, 6.258], [6.757, 5.049, 8.452], [0.823, 9.282, 10.043], [6.169, 8.656, 5.754], [4.841, 9.188, 7.937], [0.816, 8.233, 11.319], [5.021, 7.307, 11.956], [3.032, 5.545, 5.329], [8.821, 7.913, 5.63], [7.364, 7.682, 6.298], [7.902, 3.769, 6.483], [7.402, 7.464, 10.526], [2.568, 2.689, 10.173], [0.332, 0.782, 6.373], [10.494, 8.426, 7.663], [3.86, 2.228, 9.289], [10.331, 9.633, 8.752], [9.469, 2.91, 8.479], [0.256, 6.747, 10.963], [4.723, 3.605, 9.079], [3.153, 6.266, 10.416], [4.603, 0.917, 9.907], [10.488, 4.592, 6.774], [1.016, 7.548, 5.364], [0.17, 5.174, 10.625], [3.54, 8.05, 5.992], [9.413, 3.357, 6.918], [3.681, 7.573, 11.063], [1.483, 10.266, 13.99], [0.295, 0.471, 7.976], [9.18, 4.548, 10.471], [10.304, 8.426, 6.033], [9.3, 1.878, 11.01], [1.853, 0.997, 5.937], [6.09, 10.256, 13.282], [7.3, 6.396, 12.954], [2.194, 2.978, 11.737], [7.224, 2.846, 9.776], [10.439, 9.751, 13.838], [9.912, 2.078, 6.051], [6.963, 6.157, 5.994], [6.032, 4.633, 11.177], [0.954, 4.774, 9.296], [3.625, 4.202, 6.096], [1.872, 6.428, 7.495], [2.349, 8.171, 12.049], [7.542, 8.572, 9.35], [3.904, 8.943, 10.246], [6.188, 4.089, 9.658], [6.673, 1.16, 12.671], [3.558, 1.579, 7.865], [3.666, 2.724, 5.406], [4.473, 10.114, 13.14], [4.899, 9.882, 9.418], [3.445, 3.693, 12.428], [4.324, 0.111, 5.791], [2.386, 6.914, 6.011], [5.187, 4.408, 6.463], [7.48, 7.823, 7.897], [6.664, 7.525, 12.011], [4.714, 9.126, 6.335], [2.556, 3.998, 7.319], [10.372, 8.931, 12.404], [8.818, 3.009, 9.947], [10.176, 4.148, 13.447], [1.518, 1.75, 12.387], [6.7, 4.818, 6.84], [1.29, 4.928, 7.731], [3.069, 2.72, 15.298], [8.866, 9.528, 9.375], [6.473, 5.776, 22.606], [1.223, 8.53, 20.846], [3.015, 8.686, 17.023], [1.214, 5.802, 20.654], [1.446, 10.043, 16.911], [10.481, 5.616, 14.003], [9.492, 0.546, 13.618], [4.726, 8.532, 20.834], [4.725, 0.556, 20.649], [6.473, 0.526, 22.602], [7.603, 2.08, 15.635], [2.97, 5.777, 22.6], [9.975, 9.65, 21.143], [8.221, 1.813, 22.239], [8.609, 3.669, 13.047], [8.222, 7.062, 22.236], [0.896, 5.943, 18.533], [4.59, 4.299, 16.931], [9.62, 7.282, 18.412], [4.723, 1.814, 22.232], [4.721, 3.28, 20.843], [2.65, 3.377, 17.127], [6.373, 4.222, 18.843], [9.972, 8.214, 22.671], [4.668, 9.794, 16.93], [9.561, 2.522, 16.238], [6.47, 8.217, 22.658], [4.74, 5.61, 18.52], [4.722, 7.066, 22.227], [9.296, 0.551, 16.676], [6.47, 2.967, 22.667], [3.482, 7.075, 18.031], [1.218, 3.277, 20.843], [9.97, 5.772, 22.606], [8.228, 8.526, 20.846], [1.316, 0.678, 18.543], [9.968, 4.396, 21.136], [9.969, 2.965, 22.664], [8.423, 3.99, 16.987], [0.745, 4.19, 11.929], [7.703, 7.957, 18.713], [2.969, 4.398, 21.136], [2.815, 4.628, 18.948], [2.976, 8.216, 22.657], [4.74, 0.413, 18.552], [9.976, 0.524, 22.615], [1.482, 6.347, 15.192], [2.952, 9.803, 18.999], [2.97, 2.966, 22.663], [2.976, 9.649, 21.132], [8.228, 0.551, 20.658], [4.724, 5.802, 20.65], [10.242, 9.894, 18.956], [1.221, 1.813, 22.235], [2.977, 0.525, 22.6], [1.319, 4.96, 16.727], [0.771, 2.328, 17.441], [3.195, 1.774, 18.282], [6.499, 3.432, 16.84], [6.472, 4.398, 21.137], [8.219, 3.273, 20.843], [1.219, 7.064, 22.235], [2.994, 5.449, 14.537], [6.462, 9.645, 19.032], [8.22, 5.801, 20.654], [10.13, 8.954, 17.071], [6.876, 9.026, 12.552], [10.124, 4.619, 19.059], [1.218, 0.555, 20.654], [6.108, 1.6, 17.605], [6.479, 9.649, 21.132], [7.252, 0.211, 16.481], [3.973, 3.94, 14.231], [2.814, 8.091, 15.051], [10.122, 8.724, 15.029], [6.362, 6.741, 18.172], [8.396, 1.648, 12.662], [4.146, 4.975, 11.206], [8.301, 4.811, 18.703], [6.518, 10.14, 14.831], [6.843, 4.652, 12.92], [1.128, 7.465, 16.973], [2.979, 9.284, 13.658], [5.827, 4.055, 14.35], [8.048, 8.862, 17.0], [0.081, 3.031, 14.546], [1.741, 1.668, 14.244], [0.32, 0.757, 11.45]]}, "structure_after_r2SCAN": {"cell_angstrom": [10.5, 10.5, 28.0], "elements": "O O Si O O O O Si O O O Si O O O Si O Si Si O O O O O O O Si O Si Si O O O Si O O Si O Si O Si O O O O Si O O Si O Si O O O O Si O O Si O O Si Si O O Si Si O Si Si O O O O Hf O O O O O O O O O Hf Hf O Hf Hf O O Hf O Hf O O O Hf O Hf Hf O O O O O O Hf Hf O O O Hf Hf O O Hf O Hf O O Hf O O O Hf O O O O Hf Hf O Hf O O O Hf O O O O Hf Hf Ga O O O Ga Li Li O Ga O Ga O O O Li Li", "tags": "1000100110000110010010110010011010101111100110011111001110000100111100112212111222122212111221121121212122212211121212112222122111122211211121211111111111111111", "positions_angstrom": [[6.494, 9.771, 9.649], [10.329, 9.98, 5.555], [3.38, 1.358, 6.258], [6.757, 5.049, 8.452], [0.888, 9.305, 9.975], [6.169, 8.656, 5.754], [4.841, 9.188, 7.937], [0.809, 8.261, 11.236], [4.97, 7.3, 11.97], [3.032, 5.545, 5.329], [8.821, 7.913, 5.63], [7.364, 7.682, 6.298], [7.902, 3.769, 6.483], [7.308, 7.472, 10.493], [2.54, 2.705, 10.113], [0.332, 0.782, 6.373], [10.494, 8.426, 7.663], [3.855, 2.234, 9.285], [10.331, 9.633, 8.752], [9.469, 2.91, 8.479], [0.224, 6.791, 10.864], [4.723, 3.605, 9.079], [3.168, 6.309, 10.31], [4.606, 0.936, 9.908], [10.488, 4.592, 6.774], [1.016, 7.548, 5.364], [0.136, 5.214, 10.569], [3.54, 8.05, 5.992], [9.413, 3.357, 6.918], [3.672, 7.588, 11.025], [1.451, 10.314, 13.812], [0.295, 0.471, 7.976], [9.144, 4.6, 10.411], [10.304, 8.426, 6.033], [9.296, 1.941, 11.008], [1.853, 0.997, 5.937], [6.054, 10.345, 13.169], [7.266, 6.475, 12.954], [2.184, 3.038, 11.67], [7.213, 2.849, 9.763], [10.415, 9.786, 13.701], [9.912, 2.078, 6.051], [6.963, 6.157, 5.994], [6.032, 4.671, 11.15], [0.953, 4.769, 9.284], [3.625, 4.202, 6.096], [1.872, 6.428, 7.495], [2.321, 8.172, 11.974], [7.534, 8.584, 9.341], [3.958, 8.973, 10.262], [6.186, 4.092, 9.649], [6.638, 1.246, 12.56], [3.558, 1.579, 7.865], [3.666, 2.724, 5.406], [4.439, 10.236, 13.024], [4.921, 9.911, 9.405], [3.446, 3.764, 12.321], [4.324, 0.111, 5.791], [2.386, 6.914, 6.011], [5.187, 4.408, 6.463], [7.48, 7.823, 7.897], [6.606, 7.569, 11.989], [4.714, 9.126, 6.335], [2.556, 3.998, 7.319], [10.325, 8.972, 12.27], [8.803, 3.039, 9.932], [10.142, 4.249, 13.345], [1.493, 1.834, 12.336], [6.7, 4.818, 6.84], [1.29, 4.928, 7.731], [3.01, 2.833, 15.147], [8.894, 9.483, 9.419], [6.42, 5.954, 22.369], [1.17, 8.708, 20.609], [2.985, 8.848, 16.851], [1.161, 5.98, 20.418], [1.391, 10.199, 16.696], [10.406, 5.731, 13.866], [9.47, 0.582, 13.519], [4.674, 8.709, 20.597], [4.672, 0.734, 20.412], [6.42, 0.703, 22.365], [7.562, 2.169, 15.402], [2.917, 5.955, 22.363], [9.922, 9.827, 20.906], [8.168, 1.99, 22.002], [8.568, 3.758, 12.97], [8.168, 7.239, 21.999], [0.834, 6.097, 18.327], [4.5, 4.46, 16.7], [9.576, 7.428, 18.219], [4.67, 1.992, 21.996], [4.668, 3.458, 20.607], [2.575, 3.54, 16.958], [6.313, 4.384, 18.591], [9.919, 8.392, 22.434], [4.6, 9.997, 16.698], [9.494, 2.635, 16.082], [6.417, 8.395, 22.421], [4.701, 5.755, 18.29], [4.669, 7.244, 21.991], [9.237, 0.674, 16.52], [6.417, 3.144, 22.43], [3.477, 7.25, 17.844], [1.165, 3.455, 20.606], [9.917, 5.95, 22.369], [8.176, 8.704, 20.609], [1.266, 0.833, 18.321], [9.915, 4.574, 20.899], [9.916, 3.142, 22.427], [8.346, 4.127, 16.732], [0.719, 4.256, 11.869], [7.659, 8.1, 18.506], [2.916, 4.576, 20.899], [2.761, 4.795, 18.729], [2.923, 8.394, 22.42], [4.681, 0.606, 18.323], [9.923, 0.702, 22.378], [1.416, 6.512, 15.021], [2.905, 9.966, 18.773], [2.917, 3.144, 22.426], [2.922, 9.827, 20.895], [8.175, 0.728, 20.421], [4.671, 5.979, 20.414], [10.193, 10.047, 18.749], [1.168, 1.991, 21.998], [2.924, 0.703, 22.363], [1.265, 5.123, 16.517], [0.708, 2.487, 17.255], [3.123, 1.943, 18.096], [6.425, 3.583, 16.542], [6.42, 4.576, 20.901], [8.166, 3.451, 20.606], [1.166, 7.241, 21.998], [2.886, 5.574, 14.311], [6.423, 9.835, 18.769], [8.167, 5.979, 20.417], [10.09, 9.079, 16.903], [6.805, 9.1, 12.431], [10.058, 4.768, 18.818], [1.165, 0.732, 20.417], [6.028, 1.787, 17.371], [6.426, 9.827, 20.896], [7.192, 0.331, 16.35], [3.913, 4.082, 14.134], [2.814, 8.188, 14.903], [10.132, 8.727, 14.867], [6.31, 6.908, 17.967], [8.357, 1.724, 12.643], [4.138, 5.012, 11.1], [8.226, 4.927, 18.454], [6.502, 10.198, 14.703], [6.838, 4.729, 12.873], [1.115, 7.62, 16.826], [2.972, 9.372, 13.523], [5.789, 4.152, 14.302], [8.02, 8.979, 16.796], [0.06, 3.123, 14.415], [1.702, 1.72, 14.175], [0.284, 0.826, 11.461]]}, "run_times": ["melt and quench of 2 cells with the learned potential PET-MAD, 64 runs (160 atoms): 3,092 to 6,317 s each on 4 vCPUs (AMD EPYC, Intel Xeon).", "r²SCAN relaxation, 128 runs (160 atoms): 94 to 675 s each on 16 vCPUs (AMD EPYC, Intel Xeon).", "HSE06 single point, 4 runs (160 atoms): 408 to 799 s each on 16 vCPUs (AMD EPYC, Intel Xeon)."]}